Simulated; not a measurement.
{"material": "amorphous Ni₈₀B₁₈Si₂", "nominal_atomic_percent": {"B": 18.0, "Ni": 80.0, "Si": 2.0}, "how_its_cells_were_made": "The learned potential PET-MAD-S 1.6 cooled 6 melts of about 100 atoms (starting temperature 2300 to 2500 K) at 63 to 69 K/ps, with its pressure corrected to DFT's, to 45% of their starting temperature, and then to 300 K in a few ps. VASP, in r²SCAN at one k-point, with collinear spin from a ferromagnetic start, then relaxed each glass's atoms and volume at 0 K. So fast a quench leaves more disorder than a real glass has, and the composition may really crystallise or unmix.", "cell": "Number 4 of 6. One cell's values scatter about the glass's.", "atoms_in_the_cell": {"B": 18, "Ni": 80, "Si": 2}, "structure": {"method": "A learned potential's quench, relaxed in r²SCAN by VASP.", "cubic_cell_side_angstrom": 9.906, "positions_angstrom": {"B": [[6.46, 2.89, 3.44], [3.6, 8.03, 8.74], [8.7, 5.54, 8.11], [9.64, 1.08, 9.71], [1.17, 7.78, 4.43], [2.8, 1.78, 2.87], [6.12, 4.3, 6.35], [2.99, 7.43, 1.87], [9.35, 2.05, 2.58], [4.56, 4.68, 9.06], [5.58, 0.15, 2.63], [6.78, 7.72, 0.92], [5.54, 1.57, 9.48], [0.45, 6.33, 1.91], [3.63, 9.78, 5.03], [7.41, 4.77, 1.04], [2.14, 2.87, 1.44], [6.42, 8.8, 6.17]], "Ni": [[9.75, 7.36, 8.22], [1.22, 0.91, 2.01], [3.3, 7.81, 3.89], [9.75, 8.44, 5.89], [7.96, 8.86, 9.66], [8.15, 4.0, 6.72], [5.88, 4.41, 2.44], [7.88, 0.08, 5.59], [5.7, 5.88, 0.5], [2.91, 8.96, 0.59], [4.26, 2.88, 6.22], [6.59, 0.06, 7.96], [4.55, 6.38, 7.96], [4.63, 8.48, 6.86], [7.49, 7.73, 4.82], [5.52, 2.04, 1.82], [9.4, 6.72, 3.76], [0.58, 4.72, 7.44], [4.25, 0.14, 8.84], [3.19, 0.66, 6.84], [3.92, 5.81, 2.51], [1.75, 1.24, 9.22], [8.48, 3.13, 4.0], [1.18, 6.39, 5.86], [6.05, 0.01, 0.7], [4.95, 7.99, 1.85], [3.23, 4.6, 7.5], [7.11, 8.73, 2.62], [5.4, 9.05, 4.36], [1.0, 3.17, 3.24], [3.47, 1.47, 0.9], [9.18, 4.79, 2.22], [0.15, 2.8, 0.81], [6.6, 2.64, 5.36], [6.2, 2.66, 7.72], [4.0, 2.61, 8.68], [1.34, 7.14, 0.32], [5.53, 6.71, 3.86], [3.57, 9.86, 2.77], [0.89, 0.63, 6.48], [6.54, 5.15, 8.12], [9.03, 7.74, 1.5], [0.44, 9.25, 0.21], [1.67, 9.68, 4.25], [9.2, 9.86, 7.99], [0.18, 2.84, 5.85], [7.28, 6.34, 2.33], [2.45, 1.88, 4.87], [0.16, 5.29, 9.74], [4.97, 4.54, 4.72], [2.05, 2.64, 7.22], [7.39, 7.73, 7.51], [9.22, 9.06, 3.6], [1.75, 5.9, 3.59], [2.18, 6.66, 7.99], [8.25, 3.95, 9.3], [6.03, 3.51, 0.01], [2.22, 4.24, 5.33], [1.87, 8.98, 8.27], [9.75, 1.2, 4.31], [1.28, 8.21, 2.43], [7.23, 1.05, 3.46], [3.48, 6.38, 0.18], [7.38, 5.16, 4.49], [2.36, 8.4, 6.09], [8.7, 0.49, 1.55], [1.81, 4.88, 1.52], [3.36, 3.61, 3.21], [3.59, 6.27, 5.71], [7.68, 1.58, 9.46], [7.73, 2.87, 1.71], [4.74, 1.66, 4.02], [5.63, 8.01, 9.21], [1.95, 3.75, 9.34], [9.82, 2.44, 8.26], [5.42, 0.74, 6.11], [7.92, 6.4, 9.74], [8.74, 6.24, 6.25], [3.9, 3.94, 0.9], [6.0, 6.33, 6.1]], "Si": [[8.14, 1.74, 6.98], [9.82, 4.76, 4.78]]}}, "density": {"method": "The volume that VASP's r²SCAN gave after the learned potential's quench.", "known_error": "Against 31 measured amorphous metals it was 3% high on average, and its root-mean-square error in a change was 9%.", "g_per_cm3": 8.45}}